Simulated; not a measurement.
{"series": "A molecule breaks one of a surface atom's bonds (the etchant: HF; the surface: amorphous SiO₂ with 4.1 OH per nm²; the site: 1; the bond: to *O (a back bond); the atom's end groups: F₃; the atom's bonds to the solid: 1; the earlier steps: 2 × HF)", "what_changes": "the proton's relay", "about": "These values are gathered from the members' own records, and the series may have further members that aren't given here. A pair of members is compared in the methods that have both. The methods disagree on it if two put it in opposite orders, each by more than any stated margin, and it's otherwise too close to tell if one is within that margin. Signs are counted likewise. A percentage is null where the mean size is within the margin. Agreement between methods doesn't show that they're right.", "quantities": [{"quantity": "the adsorption energy, in eV", "methods_and_checks": ["Plane-wave PAW DFT on slabs in VASP 6.6.1, with no zero-point terms. A learned potential proposed the structures, r²SCAN+rVV10 converged them, and any other method is a single point on those. Where 17 saddles from the same search were set against experiments, mostly for small molecules on silicon and metals, r²SCAN+rVV10's energy from the gas was off by 0.38 eV on average (70% of their mean size), and too low in 16. Against seven measured activation energies of eliminations from silanes, halodisilanes and germanes in the gas, r²SCAN+rVV10 with zero-point terms was off by 0.18 eV on average (8%), and missed our mark on the changes between like reactions (0.28 eV off, or about 100% of their mean size). On those molecules ωB97M-V (7%) and CCSD(T) (5%) met our marks. The highest step of one atom's removal didn't predict the measured activation energies of eight whole etches of Si and SiO₂, and missed our mark. Three of those, all by halogens or their atoms, had a stage for which no path to a stable product was found, and the other five were off by 0.8 eV on average (about 80%). These checks, and any counts of repeated searches, are from calculations in our DFT code, another code. The quickest 26 of 28 steps that were searched afresh in both codes had the same sort of outcome, though in one a search found only a part of the path. Their r²SCAN+rVV10 barriers and other energies differed by a mean 0.018 eV (under 2%), and by at most 0.05 eV but for two reaction energies (0.13 and 0.28 eV), whose searches probably found different products. The other 2 weren't compared. RPBE has no dispersion term, so can put a state that dispersion binds, as it does a large adsorbed molecule, far too high. The methods' agreement is therefore also counted without it. A value “on a cluster” is a hybrid's on the slab, corrected to the named method on a cluster that is cut from it, and so isn't independent of that hybrid's."], "members": [{"member": "MeOH", "note": "Its own record lists a doubt. Its path starts with one bond already parted, for which no saddle was located.", "r²SCAN+rVV10": -1.4, "CCSD(T) on a cluster": -1.17, "HSE06-D3(BJ)": -1.22, "rev-vdW-DF2": -1.26, "RPBE": -0.4, "ωB97M-V on a cluster": -1.22}, {"member": "iPrOH", "note": "Its own record lists a doubt.", "r²SCAN+rVV10": -1.43, "CCSD(T) on a cluster": -1.22, "HSE06-D3(BJ)": -1.29, "rev-vdW-DF2": -1.31, "RPBE": -0.4, "ωB97M-V on a cluster": -1.28}], "agreement": {"margin": 0.03, "all methods but CCSD(T) on a cluster and RPBE and ωB97M-V on a cluster": {"on_each_member's_sign": {"agree": 2, "disagree": 0}, "on_each_pair's_order": {"agree": 0, "disagree": 0, "too_close_to_tell": 1}}, "all methods": {"on_each_member's_sign": {"agree": 2, "disagree": 0}, "on_each_pair's_order": {"agree": 0, "disagree": 0, "too_close_to_tell": 1}}, "HSE06-D3(BJ) against r²SCAN+rVV10": {"on_each_member's_sign": {"agree": 2, "disagree": 0}, "on_each_pair's_order": {"agree": 0, "disagree": 0, "too_close_to_tell": 1}, "mean_difference": 0.16, "mean_absolute_difference_as_percent_of_the_mean_size": 11.3, "mean_absolute_difference_in_changes_between_members_as_percent_of_their_mean_size": 133.3}, "rev-vdW-DF2 against r²SCAN+rVV10": {"on_each_member's_sign": {"agree": 2, "disagree": 0}, "on_each_pair's_order": {"agree": 0, "disagree": 0, "too_close_to_tell": 1}, "mean_difference": 0.13, "mean_absolute_difference_as_percent_of_the_mean_size": 9.2, "mean_absolute_difference_in_changes_between_members_as_percent_of_their_mean_size": 66.7}, "CCSD(T) on a cluster against r²SCAN+rVV10": {"on_each_member's_sign": {"agree": 2, "disagree": 0}, "on_each_pair's_order": {"agree": 0, "disagree": 0, "too_close_to_tell": 1}, "mean_difference": 0.22, "mean_absolute_difference_as_percent_of_the_mean_size": 15.5, "mean_absolute_difference_in_changes_between_members_as_percent_of_their_mean_size": 66.7}, "RPBE against r²SCAN+rVV10": {"on_each_member's_sign": {"agree": 2, "disagree": 0}, "on_each_pair's_order": {"agree": 0, "disagree": 0, "too_close_to_tell": 1}, "mean_difference": 1.01, "mean_absolute_difference_as_percent_of_the_mean_size": 71.7, "mean_absolute_difference_in_changes_between_members_as_percent_of_their_mean_size": 100.0}, "ωB97M-V on a cluster against r²SCAN+rVV10": {"on_each_member's_sign": {"agree": 2, "disagree": 0}, "on_each_pair's_order": {"agree": 0, "disagree": 0, "too_close_to_tell": 1}, "mean_difference": 0.165, "mean_absolute_difference_as_percent_of_the_mean_size": 11.7, "mean_absolute_difference_in_changes_between_members_as_percent_of_their_mean_size": 100.0}}}, {"quantity": "the reaction energy, in eV", "methods_and_checks": ["Plane-wave PAW DFT on slabs in VASP 6.6.1, with no zero-point terms. A learned potential proposed the structures, r²SCAN+rVV10 converged them, and any other method is a single point on those. Where 17 saddles from the same search were set against experiments, mostly for small molecules on silicon and metals, r²SCAN+rVV10's energy from the gas was off by 0.38 eV on average (70% of their mean size), and too low in 16. Against seven measured activation energies of eliminations from silanes, halodisilanes and germanes in the gas, r²SCAN+rVV10 with zero-point terms was off by 0.18 eV on average (8%), and missed our mark on the changes between like reactions (0.28 eV off, or about 100% of their mean size). On those molecules ωB97M-V (7%) and CCSD(T) (5%) met our marks. The highest step of one atom's removal didn't predict the measured activation energies of eight whole etches of Si and SiO₂, and missed our mark. Three of those, all by halogens or their atoms, had a stage for which no path to a stable product was found, and the other five were off by 0.8 eV on average (about 80%). These checks, and any counts of repeated searches, are from calculations in our DFT code, another code. The quickest 26 of 28 steps that were searched afresh in both codes had the same sort of outcome, though in one a search found only a part of the path. Their r²SCAN+rVV10 barriers and other energies differed by a mean 0.018 eV (under 2%), and by at most 0.05 eV but for two reaction energies (0.13 and 0.28 eV), whose searches probably found different products. The other 2 weren't compared. RPBE has no dispersion term, so can put a state that dispersion binds, as it does a large adsorbed molecule, far too high. The methods' agreement is therefore also counted without it. A value “on a cluster” is a hybrid's on the slab, corrected to the named method on a cluster that is cut from it, and so isn't independent of that hybrid's. A relay comes back unchanged, so it can't change this energy. Any differences here only show which forms of the surface and the product each case's search found."], "members": [{"member": "MeOH", "note": "Its own record lists a doubt. It's to the lowest product found. The path's own is +0.11 eV in r²SCAN+rVV10.", "r²SCAN+rVV10": -0.2, "HSE06-D3(BJ)": -0.15, "rev-vdW-DF2": -0.24, "RPBE": -0.49}, {"member": "iPrOH", "note": "Its own record lists a doubt.", "r²SCAN+rVV10": -0.2, "CCSD(T) on a cluster": -0.16, "HSE06-D3(BJ)": -0.15, "rev-vdW-DF2": -0.24, "RPBE": -0.48, "ωB97M-V on a cluster": -0.16}], "agreement": {"margin": 0.03, "all methods but RPBE and CCSD(T) on a cluster and ωB97M-V on a cluster": {"on_each_member's_sign": {"agree": 2, "disagree": 0}, "on_each_pair's_order": {"agree": 0, "disagree": 0, "too_close_to_tell": 1}}, "all methods": {"on_each_member's_sign": {"agree": 2, "disagree": 0}, "on_each_pair's_order": {"agree": 0, "disagree": 0, "too_close_to_tell": 1}}, "HSE06-D3(BJ) against r²SCAN+rVV10": {"on_each_member's_sign": {"agree": 2, "disagree": 0}, "on_each_pair's_order": {"agree": 0, "disagree": 0, "too_close_to_tell": 1}, "mean_difference": 0.05, "mean_absolute_difference_as_percent_of_the_mean_size": 25.0, "mean_absolute_difference_in_changes_between_members_as_percent_of_their_mean_size": null}, "rev-vdW-DF2 against r²SCAN+rVV10": {"on_each_member's_sign": {"agree": 2, "disagree": 0}, "on_each_pair's_order": {"agree": 0, "disagree": 0, "too_close_to_tell": 1}, "mean_difference": -0.04, "mean_absolute_difference_as_percent_of_the_mean_size": 20.0, "mean_absolute_difference_in_changes_between_members_as_percent_of_their_mean_size": null}, "RPBE against r²SCAN+rVV10": {"on_each_member's_sign": {"agree": 2, "disagree": 0}, "on_each_pair's_order": {"agree": 0, "disagree": 0, "too_close_to_tell": 1}, "mean_difference": -0.285, "mean_absolute_difference_as_percent_of_the_mean_size": 142.5, "mean_absolute_difference_in_changes_between_members_as_percent_of_their_mean_size": null}}}]}